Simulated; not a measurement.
{"formula": "RbKPdCl4", "space_group": "Pmmm", "property": "spin–orbit splittings at the band edges", "method": {"name": "r²SCAN with spin–orbit coupling", "program": "dft", "known_error": "In our tests on 11 semiconductors with no atom heavier than tellurium, r²SCAN's split-off energies were typically 5% under the measured ones (in Carrier and Wei, arXiv:cond-mat/0403409), while its gaps are usually too narrow, and its spin splittings have had only one test against measurement (Sakano et al., arXiv:1205.3005)."}, "notes": ["The bands, and so the gap, were made self-consistent with spin–orbit coupling, with no atom moved.", "The crystal has an inversion, which with time reversal keeps every level twofold, so no band's spins are split.", "Coordinates of k are in the reciprocal axes of the conventional cell.", "The remaining notes are on the crystal's structure and ground state.", "In our tests on compounds of Rh, Ir, Pd, Pt or Au with oxygen or a halogen, the gap in r²SCAN+rVV10 was typically 30 to 50% narrower than HSE06's, which may itself be too wide."], "structure": {"cell": {"a": 4.117, "b": 6.984, "c": 7.229}, "sites": [["Rb", "1a", 0, 0, 0], ["K", "1g", 0, 0.5, 0.5], ["Pd", "1d", 0.5, 0, 0.5], ["Cl", "4v", 0.5, 0.2363, 0.275]], "relaxed_in": "r²SCAN+rVV10", "starting_structure": "a calculated one from the Open Quantum Materials Database"}, "values": {"r²SCAN_gap_without_the_coupling_eV": 1.76, "r²SCAN_gap_with_the_coupling_eV": 1.71, "valence_top_at": "zone-boundary point k = (0.5, 0.5, 0.5)", "conduction_bottom_at": "zone-boundary point k = (0, 0.5, 0.5)", "valence_spin_splitting_meV": 0, "valence_spin_splitting_coefficient_α_eV_Å": 0, "conduction_spin_splitting_meV": 0, "conduction_spin_splitting_coefficient_α_eV_Å": 0}, "ground_state": {"method": "r²SCAN+rVV10", "program": "dft", "energy_above_hull_meV_per_atom": 1, "magnetic_order": "none"}, "notes_on_the_results": {"notes": ["Without the coupling, the valence edge at the zone-boundary point k = (0.5, 0.5, 0.5) has three levels within 381 meV. With it, the second pair of levels there lies 293 meV lower than the first, and the third 528 meV lower. The closest fit to one threefold level has a split-off energy of 285 meV. That doesn't count as a value, since levels so far apart may be unrelated, and fit by chance.", "Without the coupling, the conduction edge isn't a threefold level that lies clear of the other bands, so it gets no split-off energy."]}, "run_times": {"this_property": ["r²SCAN single point, 2 runs (7 atoms): 8 s (54 k-points) and 17 s (180 k-points) on 4 vCPUs (Intel Xeon).", "r²SCAN single point with band energies, 2 runs (7 atoms, 54 k-points): 8 s (bands at 18 k-points) and 14 s (bands at 69 k-points) on 4 vCPUs (Intel Xeon).", "r²SCAN+SOC single point with band energies (7 atoms, 54 k-points, with a search for the band edges over many further k-points): 13 s on 16 vCPUs (Intel Xeon).", "Together these used 6.6 vCPU-minutes."]}}